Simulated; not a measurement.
{"formula": "Ca2Sn2S5", "space_group": "Cmc2_1", "property": "band gap under pressure", "method": {"name": "r²SCAN+rVV10, from cells of slightly less and more volume with the shape and atoms relaxed, at 0 K", "program": "dft", "known_error": "In our tests of r²SCAN on nine mostly stiff crystals without moments, the gap's dE/d ln V was on average 1.0 eV from the measured one and its dE/dP 7 meV per GPa, though a soft crystal's error per GPa can be many times that."}, "notes": ["The slopes leave out spin–orbit coupling, which can change them.", "The remaining notes are on the crystal's structure and ground state.", "The gap in r²SCAN+rVV10 is typically 20 to 30% too narrow, by our tests."], "structure": {"cell": {"a": 3.849, "b": 19.276, "c": 12.199}, "sites": [["Ca", "4a", 0, 0.1315, 0], ["Ca", "4a", 0, 0.1472, 0.3305], ["Sn", "4a", 0, 0.2021, 0.6144], ["Sn", "4a", 0, 0.4741, 0.2545], ["S", "4a", 0, 0.0064, 0.6316], ["S", "4a", 0, 0.2749, 0.9646], ["S", "4a", 0, 0.3326, 0.6599], ["S", "4a", 0, 0.3604, 0.3294], ["S", "4a", 0, 0.4493, 0.9035]], "relaxed_in": "r²SCAN+rVV10", "starting_structure": "a calculated one from the Open Quantum Materials Database"}, "values": {"gap_slope_with_pressure_meV_per_GPa": -487, "gap_slope_with_log_volume_eV": 9.05, "least_direct_gap_slope_with_log_volume_eV": 6.71, "hydrostatic_bulk_modulus_GPa": 18.6}, "ground_state": {"method": "r²SCAN+rVV10", "program": "dft", "energy_above_hull_meV_per_atom": 108, "band_gap_eV": 1.35, "band_gap_with_spin_orbit_eV": 1.35, "magnetic_order": "none"}, "notes_on_the_results": {"notes": ["With 2% less and more volume (steps of 0.02 in ln V), and the shape and atoms relaxed, the pressure changes by +0.38 and −0.37 GPa, which is a bulk modulus of 18.6 GPa. Each 1% of volume changes a by 0.08%, b by 0.87% and c by 0.06%.", "The r²SCAN+rVV10 gap changes by −190 meV when squeezed and by +172 meV when stretched, so dE/d ln V is 9.05 eV and dE/dP is −486.5 meV per GPa.", "The least direct gap changes by −133 meV when squeezed and by +135 meV when stretched, so its dE/d ln V is 6.71 eV and its dE/dP is −360.7 meV per GPa."]}, "run_times": {"this_property": ["r²SCAN+rVV10 relaxation in a fixed cell, 6 runs (18 atoms, 80 k-points): from 29 s (5 steps) to 47 s (7 steps) on 16 vCPUs, summing to 4.0 min.", "r²SCAN+rVV10 single point with band energies, 3 runs (18 atoms, 20 k-points, bands at 56 k-points): 16 to 40 s each on 16 vCPUs, summing to 73 s.", "Together these used 84 vCPU-minutes."]}}